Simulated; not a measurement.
{"material": "amorphous SiO₂/largely crystalline HfO₂ with an oxide layer of 50% Hg and 50% Sn", "family": "dipole layers between amorphous silica and largely crystalline hafnia", "design": {"dopant": "Hg", "codopant": "Sn", "share": 50}, "added_cations_1e14_per_cm2": {"Hg": 3.63, "Sn": 3.63}, "method": "Learned potentials made this structure. NEP89 quenched the two films, and PET-MAD relaxed them, and then, with every mass set to 25 u, melted the middle of the stack at 5000 K, held it at 3200 K for 4.5 ps, cooled it to 1400 K in 9 ps and then to 100 K, and relaxed it. r²SCAN at 500 eV (PAW, Γ point, dipole correction) then relaxed it for up to 12 steps, towards 0.12 eV/Å. Atoms tagged 0 stayed where the potentials put them, and those tagged 2 moved as one body. The undoped stacks' and crystalline oxides' values were calculated beforehand in the DFT code, with the same PAW files. A threshold shift is the vacuum step of a blank, which is the same stack with a layer of HfO₂, less this stack's.", "check_against_measurements": "This method missed its check: for six elements, differences between mean shifts were 0.32 V off, where 0.25 was allowed and predicting no change gives 0.44. That supports a large change's direction, and not its size. The other quantities are unchecked. No measured shift was compared for Hg. No measured shift was compared for Sn.", "limits": "There is no silicon channel, gate metal or fixed charge, and the layer was put at the interface by hand. The potentials have no explicit long-range electrostatics. PET-MAD's energies favour large dipoles more than r²SCAN's do, so it probably exaggerates differences between layers. The slab's free faces can set its gap. The melt's height is fixed by an assumed volume for each oxide, which the added thickness mostly repeats.", "note": "This is one small glass. Its step scatters from glass to glass by 0.6 to 1.2 V, depending on the layer, so only the mean of many is a prediction. A state's shares are as the DFT code divides it among the atoms, and another division would give other shares.", "zero_of_the_shifts": "The blank only adds HfO₂ to HfO₂, which should shift nothing, yet its vacuum step lies 0.26 ± 0.05 V from that of the stack with no layer, for an unknown cause. So the zero of these shifts is unsure by about that much, and those from the blank were mostly more negative than the measured ones.", "threshold_shift_of_all_cells_V": {"mean": -0.387, "standard_error": 0.074, "cells": 104, "mean_from_the_stack_with_no_layer": -0.126}, "r2SCAN": {"vacuum_step_hafnia_less_silica_eV": -1.102, "slab_gap_eV": 2.777, "highest_filled_state_shares": {"O": 0.95, "Si": 0.0, "Hf": 0.03, "Hg": 0.01, "Sn": 0.01}, "lowest_empty_state_shares": {"O": 0.55, "Si": 0.02, "Hf": 0.03, "Hg": 0.28, "Sn": 0.12}, "threshold_shift_V": 0.368, "largest_force_left_eV_per_angstrom": 0.088, "dopants": {"Hg": {"effective_coordination_number": 2.08, "oxygen_bond_angstrom": 2.021, "share_of_its_oxygens_on_Si": 0.43, "share_of_its_oxygens_on_Hf": 0.29}, "Sn": {"effective_coordination_number": 4.38, "oxygen_bond_angstrom": 1.989, "share_of_its_oxygens_on_Si": 0.35, "share_of_its_oxygens_on_Hf": 0.53}}, "Si_O_Si_bridges": 43, "oxygens_on_one_Si": 10, "O_O_bonds": 0}, "structure_from_the_learned_potentials": {"cell_angstrom": [10.5, 10.5, 29.0], "elements": "O O Si O O O O O O O Si O O O Si Si O O Si Si O O Si Si O O Si O Si Si O Si Si Si Si Si O Si Si O Si O Si O O O O O Si O O O O O O Si O O O O O O O Si O O Si O O O O O O Hf Hf Hf O O O Hf O O O O O Hf O O O Hf Hf Hf O O O Hf O O O O O Hf O O O O O O O Hf O O O O Hf O Hf O O Hf Hf O O O Hf O O O O O Hf O Hf Hf Hf Hf O Hf O O O Hf O Hf Hg Sn O O Hg O Sn Sn O O O O O O O O O Hg Sn Hg", "tags": "10100010110100101111011010000011100011111111101011110000100000100001011122112221211122111112122221211212212122121111121221112222222111121112222111111111111111111111", "positions_angstrom": [[8.594, 8.746, 10.024], [10.096, 2.97, 6.005], [1.203, 10.035, 11.247], [10.276, 7.886, 8.128], [8.275, 9.634, 7.484], [0.673, 5.413, 7.246], [8.332, 4.898, 10.312], [6.567, 9.819, 5.339], [1.218, 6.398, 9.737], [0.685, 0.894, 11.988], [7.968, 6.648, 6.354], [4.129, 7.323, 11.821], [10.433, 0.871, 7.549], [6.603, 4.826, 8.346], [5.538, 6.571, 12.106], [10.237, 1.318, 5.994], [4.383, 3.024, 12.945], [8.276, 5.593, 14.082], [9.172, 4.362, 14.773], [1.687, 5.011, 10.42], [8.426, 7.992, 5.498], [3.054, 2.37, 10.996], [5.778, 3.582, 12.32], [3.906, 7.888, 7.904], [2.739, 9.611, 11.548], [9.047, 0.356, 5.37], [1.273, 0.52, 8.38], [5.052, 3.951, 6.524], [8.095, 9.594, 5.872], [8.754, 8.41, 8.436], [5.945, 3.769, 10.703], [4.035, 8.76, 11.008], [3.017, 2.766, 9.431], [2.573, 0.771, 5.84], [4.541, 2.48, 6.975], [5.128, 10.182, 6.005], [5.411, 9.533, 11.281], [7.834, 7.145, 13.8], [9.079, 8.933, 11.586], [5.637, 5.112, 12.859], [6.761, 4.989, 9.948], [8.69, 7.709, 12.551], [2.882, 3.294, 12.349], [2.657, 4.336, 9.296], [0.335, 4.159, 10.721], [2.347, 10.496, 7.276], [6.861, 2.45, 12.81], [4.578, 6.407, 7.755], [9.443, 3.762, 10.001], [8.954, 2.352, 10.601], [6.229, 6.366, 10.637], [9.373, 3.06, 13.774], [7.896, 7.128, 7.923], [5.435, 1.147, 6.687], [3.135, 2.264, 6.179], [9.962, 4.317, 6.967], [8.523, 10.372, 12.202], [4.354, 2.448, 8.581], [2.32, 7.533, 7.665], [6.473, 6.124, 5.996], [8.878, 5.3, 6.243], [1.109, 0.936, 5.159], [3.966, 8.467, 9.413], [0.96, 6.769, 8.14], [9.624, 3.639, 8.414], [4.681, 8.892, 6.89], [5.628, 5.337, 7.147], [1.763, 1.968, 8.857], [3.78, 10.468, 5.081], [0.192, 8.865, 11.675], [2.537, 4.822, 11.813], [1.047, 10.076, 9.627], [5.823, 5.647, 21.909], [7.078, 2.145, 23.49], [8.513, 3.891, 18.235], [6.122, 2.13, 19.772], [8.546, 5.649, 22.095], [5.823, 2.146, 21.908], [5.786, 0.396, 23.865], [3.487, 7.529, 18.111], [5.784, 7.402, 23.864], [1.703, 9.855, 15.173], [9.927, 3.944, 20.218], [7.356, 5.775, 18.146], [0.531, 3.898, 23.857], [9.662, 7.397, 22.383], [2.167, 2.052, 18.259], [9.955, 7.29, 20.231], [4.653, 2.0, 18.389], [3.315, 0.43, 18.762], [8.746, 0.583, 18.413], [7.08, 9.144, 23.49], [7.194, 0.324, 19.86], [3.298, 2.148, 22.104], [5.826, 9.142, 21.907], [9.66, 3.897, 22.382], [0.532, 0.397, 23.857], [7.237, 7.471, 20.002], [8.548, 9.146, 22.096], [4.694, 3.868, 20.205], [10.084, 7.583, 16.605], [4.41, 7.4, 22.395], [4.289, 3.65, 16.378], [8.227, 7.395, 23.913], [2.972, 3.897, 23.917], [4.687, 7.478, 20.174], [5.784, 3.9, 23.865], [1.95, 0.336, 20.199], [8.225, 3.897, 23.909], [1.822, 9.146, 23.49], [7.164, 3.921, 19.84], [0.53, 7.397, 23.857], [6.308, 7.401, 13.256], [2.033, 3.859, 20.129], [5.998, 5.696, 19.741], [4.673, 0.342, 20.309], [0.767, 2.182, 19.806], [0.574, 5.641, 21.901], [9.812, 9.167, 18.542], [1.824, 5.645, 23.489], [7.079, 5.647, 23.49], [1.928, 7.316, 19.497], [5.895, 0.096, 15.204], [7.299, 9.0, 17.905], [9.661, 0.398, 22.384], [3.295, 9.15, 22.104], [2.971, 0.398, 23.919], [3.296, 5.649, 22.103], [0.57, 2.145, 21.902], [8.227, 0.396, 23.912], [4.412, 0.398, 22.396], [9.929, 0.501, 20.211], [8.684, 7.345, 18.55], [0.818, 9.091, 19.843], [6.016, 9.134, 19.771], [4.412, 3.9, 22.393], [5.055, 7.515, 16.377], [3.42, 3.754, 18.534], [4.399, 5.673, 18.395], [0.572, 9.142, 21.902], [8.544, 2.146, 22.096], [1.824, 2.147, 23.489], [2.97, 7.397, 23.918], [0.81, 5.483, 19.785], [1.795, 1.17, 14.42], [6.398, 8.942, 16.119], [1.803, 4.916, 17.927], [7.858, 8.054, 15.137], [5.218, 1.899, 15.844], [9.893, 2.288, 18.323], [0.793, 5.975, 16.55], [0.387, 9.408, 16.549], [9.416, 0.205, 16.528], [9.916, 5.611, 18.199], [1.921, 9.473, 18.016], [4.576, 9.311, 18.215], [8.511, 3.976, 16.199], [1.85, 2.922, 13.498], [7.375, 2.119, 18.077], [0.182, 4.947, 15.03], [2.396, 7.126, 16.501], [6.016, 0.662, 12.199], [9.355, 1.693, 12.379], [4.942, 5.525, 15.856]]}, "structure_after_r2SCAN": {"cell_angstrom": [10.5, 10.5, 29.0], "elements": "O O Si O O O O O O O Si O O O Si Si O O Si Si O O Si Si O O Si O Si Si O Si Si Si Si Si O Si Si O Si O Si O O O O O Si O O O O O O Si O O O O O O O Si O O Si O O O O O O Hf Hf Hf O O O Hf O O O O O Hf O O O Hf Hf Hf O O O Hf O O O O O Hf O O O O O O O Hf O O O O Hf O Hf O O Hf Hf O O O Hf O O O O O Hf O Hf Hf Hf Hf O Hf O O O Hf O Hf Hg Sn O O Hg O Sn Sn O O O O O O O O O Hg Sn Hg", "tags": "10100010110100101111011010000011100011111111101011110000100000100001011122112221211122111112122221211212212122121111121221112222222111121112222111111111111111111111", "positions_angstrom": [[8.645, 8.778, 10.005], [10.096, 2.97, 6.005], [1.344, 9.953, 11.197], [10.276, 7.886, 8.128], [8.275, 9.634, 7.484], [0.673, 5.413, 7.246], [8.318, 4.758, 10.357], [6.567, 9.819, 5.339], [1.196, 6.386, 9.736], [0.87, 0.819, 11.941], [7.968, 6.648, 6.354], [4.264, 7.327, 11.847], [10.433, 0.871, 7.549], [6.603, 4.826, 8.346], [5.672, 6.568, 12.093], [10.237, 1.318, 5.994], [4.381, 3.087, 12.95], [8.438, 5.483, 13.936], [9.452, 4.306, 14.543], [1.673, 5.001, 10.412], [8.426, 7.992, 5.498], [3.097, 2.391, 10.991], [5.779, 3.566, 12.292], [3.906, 7.888, 7.904], [2.878, 9.584, 11.522], [9.047, 0.356, 5.37], [1.273, 0.52, 8.38], [5.052, 3.951, 6.524], [8.095, 9.594, 5.872], [8.754, 8.41, 8.436], [5.888, 3.753, 10.674], [4.165, 8.733, 10.996], [3.019, 2.77, 9.427], [2.573, 0.771, 5.84], [4.541, 2.48, 6.975], [5.128, 10.182, 6.005], [5.554, 9.5, 11.22], [8.064, 7.046, 13.678], [9.216, 8.865, 11.536], [5.742, 5.104, 12.839], [6.77, 4.936, 9.943], [8.854, 7.551, 12.371], [2.894, 3.318, 12.332], [2.648, 4.336, 9.286], [0.347, 4.111, 10.713], [2.347, 10.496, 7.276], [6.849, 2.44, 12.788], [4.578, 6.407, 7.755], [9.463, 3.676, 10.001], [9.051, 2.215, 10.54], [6.308, 6.345, 10.61], [9.489, 3.008, 13.547], [7.896, 7.128, 7.923], [5.435, 1.147, 6.687], [3.135, 2.264, 6.179], [9.962, 4.317, 6.967], [8.674, 10.275, 12.22], [4.354, 2.448, 8.581], [2.32, 7.533, 7.665], [6.473, 6.124, 5.996], [8.878, 5.3, 6.243], [1.109, 0.936, 5.159], [4.019, 8.434, 9.414], [0.96, 6.769, 8.14], [9.624, 3.639, 8.414], [4.681, 8.892, 6.89], [5.628, 5.337, 7.147], [1.755, 1.96, 8.886], [3.78, 10.468, 5.081], [0.329, 8.794, 11.631], [2.527, 4.839, 11.805], [1.128, 10.018, 9.591], [6.372, 5.506, 21.555], [7.626, 2.004, 23.136], [9.056, 3.748, 17.994], [6.664, 1.985, 19.434], [9.095, 5.508, 21.742], [6.372, 2.005, 21.554], [6.334, 0.256, 23.511], [4.011, 7.415, 17.742], [6.333, 7.261, 23.511], [2.253, 9.716, 14.887], [10.46, 3.804, 19.862], [7.869, 5.649, 17.85], [1.08, 3.757, 23.503], [10.211, 7.257, 22.029], [2.711, 1.891, 17.905], [10.49, 7.158, 19.884], [5.2, 1.866, 18.05], [3.87, 0.291, 18.404], [9.307, 0.436, 18.065], [7.629, 9.003, 23.136], [7.757, 0.194, 19.552], [3.847, 2.007, 21.75], [6.375, 9.002, 21.553], [10.209, 3.757, 22.028], [1.08, 0.256, 23.504], [7.776, 7.347, 19.681], [9.096, 9.006, 21.742], [5.23, 3.732, 19.851], [10.578, 7.421, 16.24], [4.959, 7.259, 22.041], [4.796, 3.515, 16.068], [8.776, 7.255, 23.559], [3.521, 3.757, 23.563], [5.214, 7.383, 19.779], [6.333, 3.759, 23.511], [2.502, 0.187, 19.838], [8.774, 3.757, 23.555], [2.372, 9.006, 23.136], [7.689, 3.785, 19.535], [1.079, 7.256, 23.504], [6.516, 7.363, 13.212], [2.571, 3.723, 19.779], [6.506, 5.566, 19.394], [5.216, 0.185, 19.948], [1.323, 2.032, 19.453], [1.123, 5.501, 21.547], [10.402, 9.012, 18.184], [2.373, 5.504, 23.135], [7.628, 5.507, 23.136], [2.46, 7.14, 19.157], [6.404, 0.0, 14.92], [7.874, 8.92, 17.613], [10.21, 0.258, 22.03], [3.844, 9.009, 21.75], [3.52, 0.257, 23.566], [3.845, 5.508, 21.749], [1.119, 2.005, 21.548], [8.776, 0.255, 23.558], [4.961, 0.258, 22.042], [10.483, 0.344, 19.848], [9.204, 7.214, 18.218], [1.381, 8.93, 19.507], [6.588, 9.015, 19.441], [4.961, 3.759, 22.039], [5.526, 7.353, 16.118], [3.95, 3.612, 18.18], [4.883, 5.53, 18.061], [1.122, 9.002, 21.548], [9.093, 2.006, 21.742], [2.374, 2.006, 23.135], [3.519, 7.257, 23.564], [1.354, 5.344, 19.433], [2.086, 1.086, 14.296], [6.756, 8.881, 15.949], [2.272, 4.695, 17.541], [8.216, 7.962, 14.985], [5.713, 1.791, 15.527], [10.447, 2.148, 17.98], [1.26, 5.794, 16.199], [0.939, 9.198, 16.236], [10.041, 0.078, 16.193], [10.437, 5.487, 17.868], [2.531, 9.271, 17.685], [5.202, 9.225, 17.772], [8.924, 3.87, 15.989], [1.875, 2.877, 13.468], [7.929, 1.968, 17.773], [0.454, 4.937, 14.659], [2.864, 6.942, 16.18], [6.135, 0.633, 12.137], [9.561, 1.56, 12.292], [5.453, 5.383, 15.53]]}, "run_times": ["melt and quench of 2 cells with the learned potential PET-MAD, 64 runs (164 atoms): 2,399 to 5,592 s each on 4 vCPUs (AMD EPYC, Intel Xeon).", "r²SCAN relaxation, 123 runs (164 atoms): 128 to 1,615 s each on 16 vCPUs (AMD EPYC, Intel Xeon).", "HSE06 single point, 4 runs (164 atoms): 412 to 1,012 s each on 16 vCPUs (AMD EPYC, Intel Xeon)."]}